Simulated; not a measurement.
{"material": "amorphous Zn₇₇Al₁₆Sn₇ oxide", "family": "amorphous oxide semiconductors", "design": {"base": "Zn", "second": "Al", "second_percent": 16, "third": "Sn", "third_percent": 7, "fourth": null, "fourth_percent": 0}, "nominal_atomic_percent": {"Al": 7.44, "O": 53.49, "Sn": 3.26, "Zn": 35.81}, "method": "One cell of this glass, which learned potentials quenched from the melt and DFT then relaxed. One cell's values scatter about the glass's. Springs kept the hot anions from pairing. So fast a quench leaves more disorder than a real glass has, and the composition may really crystallise or unmix. VASP then calculated the cells in r²SCAN+rVV10 at one k-point, without spin. A cell counts as relaxed if no force is over 0.15 eV/Å. A learned potential proposes how the ions follow a strain or a field, and directions in which it slides are pinned. That can leave one cell's modulus a fifth too high. The moduli are Voigt's averages, an upper bound. Neighbours are counted within 1.32 times the cation's usual distance to its three nearest anions, and their means are over the cations. The mean bond length averages each kind of bond's median. The formation energy is from the elements' crystals and molecules, whose runs had their own cutoff and k-meshes, with no correction. The electrons' responses are plain r²SCAN's. The spectrum is of independent electrons on a finer mesh, with the empty bands raised by HSE06's shift. Tauc's line is fitted where α is 30,000 to 200,000 per cm, and no gap is given where it ends well below the cells' lowest transitions. The index is at 633 nm, from ε∞ in a finite field, with that spectrum's dispersion.", "check_against_measurements": {"summary": "Against measurements on dense films and bulk glasses of oxides and oxynitrides, this method's mean error, and its root-mean-square error in a change, were: density 1% low and 5% (45 cases); Young's modulus 18% low and 21% (29 cases); index 1% high and 3% (34 cases); dielectric constant κ 3% low and 37% (76 cases); Tauc gap 13% low and 23% (31 cases, and 1 with no value). Over amorphous materials of all sorts, they were 1% high and 2% for 50 bond lengths, and 1% high and 13% for 53 coordination numbers. No formation energy or thermal conductivity was compared.", "properties": {"density": {"bar": "met", "least_change_taken_as_resolved": "12%"}, "Young's modulus": {"bar": "missed, with an error in a change of 21% (23% among films), against a bar of 11% and 64% for predicting no change", "least_change_taken_as_resolved": "26%"}, "refractive index": {"bar": "missed, with an error in a change of 4.1% among films, against a bar of 3.5% and 19% for predicting no change", "least_change_taken_as_resolved": "7%"}, "dielectric constant κ": {"bar": "missed, with an error in a change of 37% (45% among films), against a bar of 15% and 90% for predicting no change", "least_change_taken_as_resolved": "57%"}, "mean bond length": {"bar": "missed, with an error in a change of 2.7% among films, against a bar of 2% and 22% for predicting no change", "least_change_taken_as_resolved": "4%"}, "mean coordination number": {"bar": "missed, with an error in a change of 13% (15% among films), against a bar of 10% and 69% for predicting no change", "least_change_taken_as_resolved": "17%"}}}, "atoms_in_the_cell": {"Al": 8, "O": 54, "Sn": 3, "Zn": 36}, "density_g_per_cm3": 5.113, "youngs_modulus_gpa": 96.314, "mean_coordination": 4.319, "mean_bond_length_angstrom": 1.961, "formation_energy_ev_per_atom": -1.876, "bulk_modulus_gpa": 103.638, "shear_modulus_gpa": 35.802, "failures": [], "structure_from_the_learned_potential": {"cubic_cell_side_angstrom": 10.736, "positions_angstrom": {"Al": [[3.156, 10.199, 5.517], [9.699, 9.995, 1.495], [1.544, 8.13, 0.442], [8.089, 9.435, 7.411], [0.664, 5.141, 0.427], [1.208, 6.176, 8.468], [7.526, 1.876, 8.288], [9.198, 10.676, 4.842]], "O": [[9.924, 4.223, 5.332], [9.877, 10.191, 3.305], [6.083, 1.684, 6.946], [5.153, 4.383, 6.158], [8.769, 2.275, 9.692], [6.191, 1.533, 9.548], [3.054, 9.2, 6.996], [2.334, 6.17, 4.459], [1.455, 3.399, 4.073], [8.356, 0.324, 8.018], [2.701, 1.111, 5.79], [7.538, 0.38, 4.424], [5.421, 10.217, 1.622], [4.427, 7.319, 5.898], [2.384, 9.787, 0.106], [0.238, 6.796, 0.544], [4.82, 2.438, 3.617], [0.474, 7.326, 6.91], [5.617, 6.1, 8.362], [7.013, 8.251, 3.691], [0.545, 9.018, 1.663], [10.277, 5.365, 8.305], [6.144, 7.489, 0.648], [7.953, 3.572, 7.694], [5.012, 4.511, 0.673], [1.482, 7.859, 9.304], [4.714, 10.212, 4.688], [7.9, 6.304, 5.999], [2.066, 2.505, 0.413], [2.043, 9.093, 4.707], [0.708, 10.383, 8.256], [2.419, 0.692, 2.789], [2.566, 5.97, 7.345], [3.968, 3.448, 9.014], [10.134, 2.42, 2.573], [10.453, 0.575, 0.408], [7.381, 5.202, 2.954], [9.06, 9.255, 5.926], [9.945, 6.578, 3.822], [6.436, 9.169, 6.858], [10.236, 1.093, 5.619], [8.091, 0.298, 1.322], [1.849, 4.851, 1.703], [0.435, 2.433, 8.067], [2.991, 0.962, 8.657], [9.942, 4.131, 0.532], [1.69, 4.973, 9.733], [8.744, 8.519, 1.215], [4.518, 8.987, 9.32], [8.747, 8.208, 8.544], [7.842, 5.655, 10.294], [4.789, 5.735, 3.116], [7.265, 3.056, 1.258], [3.041, 7.521, 1.164]], "Sn": [[2.683, 9.759, 8.892], [2.305, 7.494, 5.978], [9.058, 2.106, 0.968]], "Zn": [[10.436, 2.529, 4.443], [0.679, 5.213, 4.409], [3.183, 4.2, 0.175], [2.992, 6.218, 2.511], [7.114, 10.031, 2.812], [5.469, 2.68, 5.392], [4.369, 0.434, 2.901], [2.869, 2.194, 4.198], [5.686, 4.004, 2.571], [10.658, 8.687, 8.249], [4.08, 4.933, 7.84], [8.528, 5.177, 4.446], [8.231, 4.883, 1.299], [10.019, 3.655, 7.149], [6.253, 0.128, 5.799], [10.154, 0.915, 9.082], [8.978, 4.326, 9.42], [5.136, 7.945, 7.818], [8.074, 7.61, 10.436], [5.692, 8.405, 5.037], [6.796, 5.08, 7.1], [10.072, 7.391, 2.131], [6.433, 0.328, 0.264], [4.608, 1.741, 8.228], [1.141, 9.943, 3.272], [1.758, 0.669, 0.835], [5.834, 5.942, 10.27], [4.523, 8.623, 0.538], [5.876, 3.096, 10.56], [2.022, 2.684, 9.154], [1.055, 1.046, 6.81], [9.296, 6.62, 7.238], [8.663, 7.796, 4.712], [1.23, 3.02, 2.138], [6.305, 6.867, 2.472], [4.349, 5.605, 4.945]]}}, "structure_relaxed_by_dft": {"cubic_cell_side_angstrom": 10.717, "positions_angstrom": {"Al": [[3.161, 10.187, 5.505], [9.687, 9.97, 1.492], [1.543, 8.105, 0.434], [8.078, 9.411, 7.396], [0.648, 5.123, 0.425], [1.204, 6.157, 8.455], [7.513, 1.865, 8.273], [9.188, 10.661, 4.838]], "O": [[9.888, 4.213, 5.327], [9.862, 10.178, 3.299], [6.086, 1.681, 6.928], [5.151, 4.367, 6.145], [8.745, 2.262, 9.68], [6.176, 1.518, 9.519], [3.036, 9.19, 6.982], [2.326, 6.157, 4.45], [1.445, 3.394, 4.086], [8.349, 0.314, 8.002], [2.722, 1.117, 5.804], [7.536, 0.41, 4.415], [5.396, 10.212, 1.617], [4.412, 7.308, 5.891], [2.39, 9.761, 0.115], [0.226, 6.783, 0.505], [4.812, 2.438, 3.609], [0.471, 7.315, 6.906], [5.606, 6.099, 8.344], [7.002, 8.246, 3.671], [0.552, 8.988, 1.66], [10.258, 5.35, 8.295], [6.138, 7.502, 0.638], [7.936, 3.561, 7.682], [5.0, 4.528, 0.676], [1.506, 7.836, 9.284], [4.717, 10.198, 4.678], [7.87, 6.309, 5.976], [2.085, 2.505, 0.43], [2.055, 9.078, 4.687], [0.711, 10.357, 8.261], [2.412, 0.714, 2.8], [2.549, 5.935, 7.323], [4.01, 3.44, 9.017], [10.1, 2.419, 2.578], [10.439, 0.571, 0.418], [7.365, 5.196, 2.943], [9.046, 9.236, 5.91], [9.931, 6.562, 3.812], [6.429, 9.143, 6.838], [10.233, 1.082, 5.628], [8.073, 0.283, 1.312], [1.814, 4.846, 1.717], [0.442, 2.434, 8.067], [2.977, 0.972, 8.647], [9.913, 4.115, 0.535], [1.687, 4.944, 9.717], [8.738, 8.496, 1.204], [4.529, 8.996, 9.298], [8.731, 8.182, 8.524], [7.811, 5.643, 10.272], [4.783, 5.733, 3.113], [7.221, 3.04, 1.242], [3.039, 7.465, 1.129]], "Sn": [[2.688, 9.748, 8.881], [2.297, 7.48, 5.968], [9.025, 2.096, 0.973]], "Zn": [[10.408, 2.516, 4.444], [0.666, 5.199, 4.393], [3.179, 4.219, 0.209], [2.978, 6.212, 2.524], [7.098, 10.03, 2.802], [5.484, 2.669, 5.379], [4.37, 0.468, 2.896], [2.871, 2.21, 4.217], [5.691, 3.994, 2.554], [10.639, 8.662, 8.264], [4.073, 4.917, 7.824], [8.494, 5.162, 4.441], [8.208, 4.871, 1.29], [10.002, 3.636, 7.139], [6.25, 0.122, 5.791], [10.137, 0.911, 9.077], [8.944, 4.316, 9.403], [5.128, 7.935, 7.799], [8.052, 7.602, 10.405], [5.685, 8.38, 5.019], [6.786, 5.077, 7.092], [10.053, 7.355, 2.113], [6.417, 0.321, 0.248], [4.602, 1.721, 8.198], [1.148, 9.93, 3.261], [1.768, 0.666, 0.841], [5.804, 5.957, 10.251], [4.503, 8.624, 0.544], [5.837, 3.113, 10.492], [2.026, 2.706, 9.151], [1.069, 1.037, 6.821], [9.29, 6.593, 7.196], [8.649, 7.789, 4.684], [1.223, 3.001, 2.147], [6.287, 6.865, 2.458], [4.335, 5.589, 4.939]]}}, "run_times": ["melt and quench on the learned potential PET-MAD-S 1.6 (with VASP's single points, to correct its pressure), 6 runs (99 to 101 atoms): 2,279 to 5,729 s each on 16 vCPUs (AMD EPYC, Intel Xeon).", "r²SCAN+rVV10 relaxation in VASP, 6 runs (99 to 101 atoms): 961 to 5,396 s each on 16 vCPUs (AMD EPYC, Intel Xeon).", "r²SCAN response to a field in VASP, 4 runs (99 to 101 atoms): 1,239 to 3,659 s each on 16 vCPUs (AMD EPYC, Intel Xeon).", "r²SCAN+rVV10 force constants in VASP, 4 runs (99 to 101 atoms): 1,666 to 2,028 s each on 16 vCPUs (AMD EPYC).", "r²SCAN+rVV10 elastic constants in VASP, 6 runs (99 to 101 atoms): 2,138 to 3,805 s each on 16 vCPUs (AMD EPYC).", "HSE06 levels in VASP, 4 runs (99 to 101 atoms): 285 to 427 s each on 16 vCPUs (AMD EPYC).", "r²SCAN optical spectrum in VASP, 4 runs (99 to 101 atoms): 1,788 to 2,132 s each on 16 vCPUs (AMD EPYC)."]}